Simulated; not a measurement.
{"formula": "Ni2(SeO3)(SeO4)", "space_group": "Cm", "property": "one free layer's structure and bands, and the energy to peel it off the crystal", "method": {"name": "r²SCAN+U+rVV10 (U = 2.4 eV on Ni)", "program": "dft", "known_error": "Layers with moments or a Hubbard U are all but untested against measurement, and in our tests of r²SCAN+rVV10 on others its exfoliation energies lay within the wide scatter of measurements for three crystals and 35% under the one measurement for a fourth, the gaps of 11 monolayers were on average a fifth narrower than tunnelling spectra give on a substrate (which itself narrows them), and the ionisation energies of three dichalcogenides were within 0.15 eV of the usual values on a substrate, so that with the narrow gaps their affinities came out 0.4 to 0.6 eV too large, while wide-gap BN's ionisation energy was 1.5 eV too small."}, "notes": ["A layer's two faces differ, and the crystal's layers all point one way, so the free layer's energy includes that of the field across it, which the crystal lacks.", "Here k is in the reciprocal vectors of the layer's cell.", "The layer is polar, so its ionisation energies and affinities are for its lower face and then its upper one, by the heights in its structure.", "The layer's gap and levels depend on the Hubbard U, and on the program: in our tests on three such layers, two programs' gaps differed by 0.03 to 0.5 eV.", "The layer's values leave out spin–orbit coupling.", "The free layer keeps the order of spins that it has within the crystal, and no other was tried.", "The shortest contact between the crystal's layers is Se–O.", "The layer was relaxed with about 14 Å of vacuum between its images, keeping its symmetry, and wasn't tested for distortions or unstable vibrations. Its cell is converged to about 0.3% by its stress, with any steps made between relaxations in fixed cells.", "The space group and the ground state are the bulk crystal's, as are the sizes of the errors in the later notes, though their warnings about the method hold for the layer too.", "The remaining notes are on the crystal's structure and ground state.", "In our tests on oxides of divalent Mn or Ni, the gap in r²SCAN with a U was mostly too narrow, by up to 1.8 eV.", "r²SCAN+U+rVV10 can choose the wrong magnetic order, or give one to a crystal that really has none."], "caution": "Some of these results are doubtful; see the notes after them.", "structure": {"free_layer": {"layer_group_in_its_standard_setting": "cm11", "cell": {"a": 5.142, "b": 5.142, "gamma": 112.46}, "columns": ["element", "x", "y", "height_Å", "moment_within_its_sphere_μB"], "atoms": [["Ni", 0.1854, 0.8174, -0.744, -1.7], ["Ni", 0.8174, 0.1854, -0.744, 1.7], ["Se", 0.7719, 0.7719, -2.71, 0.0], ["Se", 0.2264, 0.2264, 1.168, 0.0], ["O", 0.0555, 0.0556, -2.145, 0.0], ["O", 0.5334, 0.8555, -1.809, 0.01], ["O", 0.8555, 0.5334, -1.809, -0.01], ["O", 0.1467, 0.4692, 0.318, 0.01], ["O", 0.4692, 0.1467, 0.318, -0.01], ["O", 0.9433, 0.9433, 0.638, 0.0], ["O", 0.2868, 0.2868, 2.71, 0.0]], "relaxed_in": "r²SCAN+U+rVV10 (U = 2.4 eV on Ni)"}, "bulk_crystal": {"cell": {"a": 5.786, "b": 8.47, "c": 6.969, "beta": 94.07}, "sites": [["Ni", "4b", 0, 0.1882, 0], ["Se", "2a", 0.2399, 0, 0.2815], ["Se", "2a", 0.755, 0, 0.7218], ["O", "2a", 0.041, 0, 0.7846], ["O", "2a", 0.6744, 0, 0.498], ["O", "2a", 0.9586, 0, 0.1792], ["O", "4b", 0.1822, 0.3361, 0.8378], ["O", "4b", 0.3143, 0.1614, 0.1509]], "relaxed_in": "r²SCAN+U+rVV10 (U = 2.4 eV on Ni)", "starting_structure": "a calculated one from the Alexandria database"}}, "values": {"exfoliation_energy_meV_per_Å2": 18.6, "exfoliation_energy_meV_per_atom": 42, "exfoliation_energy_without_relaxing_the_layer_meV_per_Å2": 25.1, "exfoliation_energy_from_a_better_stacking_meV_per_Å2": 21.4, "layer_band_gap_eV": 3.92, "layer_gap_is_direct": null, "layer_least_direct_gap_eV": 3.94, "layer_least_direct_gap_at": "k = (0, 0.5)", "layer_ionisation_energy_eV": [6.02, 9.09], "layer_electron_affinity_eV": [2.1, 5.17], "layer_step_in_vacuum_level_eV": 3.07, "layer_magnetic_order": "antiferromagnetic", "layer_thickness_between_outermost_nuclei_Å": 5.42, "layer_strain_when_freed_percent": {"least": -1.2, "greatest": 0.9}, "layer_spacing_in_the_crystal_Å": 6.95, "shortest_contact_between_layers_Å": 2.84}, "ground_state": {"method": "r²SCAN+U+rVV10", "program": "dft", "energy_above_hull_meV_per_atom": 147, "magnetic_order": "antiferromagnetic"}, "notes_on_the_results": {"notes": ["By an estimate from runs of rigid layers, the crystal would gain 2.7 meV/Å² by sliding its layers to another stacking.", "The layer's gap comes out indirect, with its valence top at k = (0, 0.5) and its conduction bottom at k = (0.5, −0.5), but by under 0.1 eV, too little for the method to settle.", "The layer's gap in HSE06 isn't given, since that is set up only for a layer with a gap of its own whose two faces' vacuum levels differ by under 0.5 eV."]}, "run_times": {"this_property": ["r²SCAN+U+rVV10 single point, 30 runs (11 atoms, spin-polarised): from 11 s (25 k-points, cell with vacuum) to 19 s (100 k-points) on 16 vCPUs (AMD EPYC), summing to 7.4 min.", "r²SCAN+U+rVV10 relaxation in a fixed cell, 5 runs (11 atoms, 25 k-points, spin-polarised, cell with vacuum): from 14 s to 21 s (both of those: 6 steps) on 16 vCPUs (AMD EPYC), summing to 93 s.", "r²SCAN+U+rVV10 single point with band energies, 2 runs (11 atoms, 25 k-points, spin-polarised, cell with vacuum): 25 s (bands at 44 k-points) and 42 s (bands at 93 k-points) on 16 vCPUs (AMD EPYC).", "Together these used 2.7 vCPU-hours."]}}